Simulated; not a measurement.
{"formula": "Hg3Se2Br2", "space_group": "C2/m", "property": "the band gap in LAK, TASK, mTASK or HLE17, semilocal stand-ins for a hybrid", "method": {"name": "a meta-GGA made for gaps, starting from the crystal as relaxed in r²SCAN+rVV10", "program": "VASP 6.6.1", "settings": {"functional": "LAK"}, "run_in": "LAK", "in_general": "Each meta-GGA is self-consistent on the ground state's structure and magnetic order, without spin–orbit coupling. Against measured gaps, our mean signed errors for s–p semiconductors and for insulators over 4.5 eV were: TASK +0.1 and −0.5 eV, mTASK +0.4 and +0.5, LAK −0.2 and −2.4, HLE17 −0.3 and −1.7, and r²SCAN −0.6 and −2.5. All were low for oxides with empty d shells, and TASK averaged −0.7 in oxides and fluorides. VASP gives the levels, and our own scripts find the band edges. Any check in GPAW calls Libxc through a wrapper of our own for LAK and HLE17, and makes some of its PAW files afresh."}, "structure": {"cell": {"a": 17.515, "b": 9.339, "c": 9.889, "beta": 90.53}, "sites": [["Hg", "4e", 0.25, 0.25, 0], ["Hg", "4g", 0, 0.2382, 0], ["Hg", "4i", 0.2262, 0, 0.2842], ["Hg", "4i", 0.4723, 0, 0.7263], ["Hg", "8j", 0.1231, 0.224, 0.7044], ["Se", "8j", 0.0202, 0.232, 0.2535], ["Se", "8j", 0.2334, 0.268, 0.2538], ["Br", "4i", 0.1173, 0, 0.5057], ["Br", "4i", 0.1272, 0, 0.9764], ["Br", "4i", 0.3762, 0, 0.4718], ["Br", "4i", 0.3768, 0, 0.0259]], "relaxed_in": "r²SCAN+rVV10", "starting_structure": "a measured one from the Crystallography Open Database"}, "values": {"band_gap_in_LAK_in_eV": 1.97, "excess_of_the_least_direct_gap_over_the_band_gap_in_LAK_in_eV": 0.1}, "notes_on_the_results": {"notes": ["Band gap in LAK, by VASP, on the structure that r²SCAN+rVV10 gave: 1.97 eV, indirect, from the zone-boundary point k = (1, 0, 0) to Γ. The least direct gap is 2.08 eV, at Γ. Here k is in the reciprocal axes of the conventional cell.", "Band gap in r²SCAN+rVV10 itself, by our DFT code in the ground state: 1.75 eV, indirect, from the zone-boundary point k = (1, 0, 0) to Γ."]}, "run_times": {"this_calculation": ["VASP, LAK ground state and band-edge search (28 atoms, 18 k-points): 43 min on 16 vCPUs (Intel Xeon)."]}}